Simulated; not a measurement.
{"formula": "Ag2MgTiSe4", "space_group": "I-4", "property": "infrared spectrum", "method": {"name": "r²SCAN+rVV10, from the harmonic vibrations at Γ and the Born charges, with the response to a field in r²SCAN", "program": "dft", "known_error": "In our tests of r²SCAN on 200 measured infrared and Raman lines of 41 crystals, half of the frequencies were within 1.6% and nine in ten within 7%, soft ones worst, but no intensity was compared with a measurement."}, "notes": ["By symmetry, the optical modes are 3A, seen in Raman spectra alone; and 6B + 6E, seen in both Raman and infrared spectra.", "Only a few kinds of bond are examined in naming a mode's motion, so it may also stretch others.", "The lines are at their harmonic, transverse frequencies. Stability away from Γ wasn't calculated. Intensities are areas, averaged over directions and for a mole of the formula as it's written. A relative one has the largest as 100, and is null where symmetry forbids the line. Brackets give the direction of the field that is absorbed. Only the main shares of the kinetic energy are given.", "The remaining notes are on the crystal's structure and ground state.", "r²SCAN+rVV10 puts Cu's and Ag's filled d levels too high, so such a compound's gap is typically 0.6 to 1.1 eV too narrow, and can close."], "values": {"infrared_active_lines": 12, "strongest_line_cm-1": 326, "its_intensity_km_per_mol": 822, "total_intensity_km_per_mol": 2101, "highest_polar_longitudinal_frequency_cm-1": 349, "lines": [{"frequency_cm-1": 22, "symmetry": "E (⊥ c)", "relative_intensity": 0, "raman_active": true, "kinetic_energy": "Ag 63%, Se 34%"}, {"frequency_cm-1": 47, "symmetry": "B (∥ c)", "relative_intensity": 0, "raman_active": true, "kinetic_energy": "Ag 56%, Se 34%"}, {"frequency_cm-1": 54, "symmetry": "B (∥ c)", "relative_intensity": 0, "raman_active": true, "kinetic_energy": "Ag 59%, Se 27%"}, {"frequency_cm-1": 73, "symmetry": "E (⊥ c)", "relative_intensity": 4, "raman_active": true, "kinetic_energy": "Se 52%, Ag 27%"}, {"frequency_cm-1": 128, "symmetry": "E (⊥ c)", "relative_intensity": 10, "raman_active": true, "kinetic_energy": "Se 49%, Ag 42%"}, {"frequency_cm-1": 138, "symmetry": "B (∥ c)", "relative_intensity": 0, "raman_active": true, "kinetic_energy": "Se 71%, Ag 21%"}, {"frequency_cm-1": 146, "symmetry": "A", "relative_intensity": null, "raman_active": true, "kinetic_energy": "Se 100%"}, {"frequency_cm-1": 149, "symmetry": "B (∥ c)", "relative_intensity": 8, "raman_active": true, "kinetic_energy": "Se 68%, Ag 27%"}, {"frequency_cm-1": 152, "symmetry": "E (⊥ c)", "relative_intensity": 2, "raman_active": true, "kinetic_energy": "Se 67%, Ag 32%"}, {"frequency_cm-1": 154, "symmetry": "A", "relative_intensity": null, "raman_active": true, "kinetic_energy": "Se 100%"}, {"frequency_cm-1": 220, "symmetry": "A", "relative_intensity": null, "raman_active": true, "kinetic_energy": "Se 100%"}, {"frequency_cm-1": 272, "symmetry": "E (⊥ c)", "relative_intensity": 53, "raman_active": true, "kinetic_energy": "Mg 79%, Se 20%", "motion": "stretches Mg–Se"}, {"frequency_cm-1": 276, "symmetry": "B (∥ c)", "relative_intensity": 54, "raman_active": true, "kinetic_energy": "Mg 74%, Se 24%", "motion": "stretches Mg–Se"}, {"frequency_cm-1": 325, "symmetry": "B (∥ c)", "relative_intensity": 25, "raman_active": true, "kinetic_energy": "Ti 72%, Se 23%", "motion": "stretches Ti–Se"}, {"frequency_cm-1": 326, "symmetry": "E (⊥ c)", "relative_intensity": 100, "raman_active": true, "kinetic_energy": "Ti 74%, Se 24%", "motion": "stretches Ti–Se"}]}, "structure": {"cell": {"a": 5.984, "c": 11.459}, "sites": [["Ag", "2a", 0, 0, 0], ["Ag", "2c", 0, 0.5, 0.25], ["Mg", "2b", 0, 0, 0.5], ["Ti", "2d", 0, 0.5, 0.75], ["Se", "8g", 0.2267, 0.2622, 0.6303]], "relaxed_in": "r²SCAN+rVV10", "starting_structure": "a calculated one from the Alexandria database"}, "ground_state": {"method": "r²SCAN+rVV10", "program": "dft", "energy_above_hull_meV_per_atom": 90, "magnetic_order": "none"}, "notes_on_the_results": {"notes": ["The Born charges, as means over directions and each element's atoms, are 1.09 for Ag, 2.22 for Mg, 3.26 for Ti and −1.91 for Se. A line's dipole needn't follow from the mean Born charges, since their principal values run from 0.62 to 1.32 for Ag and from −3.57 to −0.96 for Se."]}, "run_times": {"this_property": ["r²SCAN+rVV10 finite-difference Γ-point phonons with their ground state (8 atoms, 75 k-points): 77 s on 16 vCPUs (Intel Xeon).", "r²SCAN DFPT permittivity and Born charges with their ground state (8 atoms, 75 k-points, further k-points of its own for the field's response): 18 s on 16 vCPUs (Intel Xeon).", "Together these used 25 vCPU-minutes."]}}